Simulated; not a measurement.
{"material": "amorphous Ge₀.₅Hf₀.₅O₁.₄₅N₀.₃₆ on GaN", "family": "amorphous insulators on GaN and silicon carbide", "design": {"channel": "GaN", "host": "Hf", "guest": "Ge", "share": 0.5, "nitrogen": 0.2}, "what": "one periodic stack of amorphous Ge₀.₅Hf₀.₅O₁.₄₅N₀.₃₆ and GaN(0001), with two interfaces", "formula": "Ga120Hf20Ge20H18N136O65", "method": "Quenched from the melt with the learned potential PET-MAD, and partly relaxed in r²SCAN with the channel's inner planes held. The barriers use this stack's line-up, HSE06 edges for the channel, and dielectric-dependent PBE0 edges for the vibrating glass. The channel is two mirrored halves, whose backs are capped with hydrogen and face each other across a gap.", "check_against_measurements": {"summary": "Barriers for holes were compared with 18 photoemission values from three groups, mostly of simple oxides on GaN. A change of insulator within one group's values was 0.63 eV off, against 1.03 eV for predicting no change, but among the metal oxides alone it was hardly better than predicting no change. Barriers for electrons failed the same check (1.6 eV off, no better than no change), and oxynitrides, the interface's own dipole and the other properties are unchecked.", "properties": {"barrier for holes": {"bar": "missed, with an error in a change of 0.63 eV, where 0.5 was allowed and predicting no change gives 1.03", "least_change_taken_as_resolved": "0.65 eV"}}, "failed": {"barrier for electrons": "an error in a change of 1.63 eV, against a bar of 0.50 and 1.60 for predicting no change"}}, "known_limit": "Against 12 measured cases on GaN and SiC, ten of this method's conduction edges were within about 0.8 eV, as often high as low. MgO's was about 3 eV too low, and that of an oxide of Al and Ti 1.5 eV too high. So a change in the barrier for electrons between insulators was no better than predicting none.", "caveats": ["By our own rule, a cell is partly crystallised if its cations' strongest Bragg peak is over half a perfect crystal's. Glassy ones have 0.15 to 0.4 of it, and some lie between.", "The hybrid's gaps of these glasses can miss those of real films by about 2 eV either way. Silica's is 9.9 eV against a measured 8.9 (Afanas'ev and Stesmans, 2000), and MgO's barriers on GaN are 2.3 eV for holes and 0.1 for electrons, against a measured 1.2 and 2.8 (Supardan and colleagues, 2019)."], "against_photoemission": "This very pair wasn't compared. In the check's HfO₂ on GaN, the barrier for holes is 0.31 eV above the median of 2 series of measurements (whose values span 1.3 eV). Nitrogen moves the valence edge, and this design may miss by another amount.", "quench_ps": 13.8, "partly_crystallised": false, "strongest_bragg_peak_of_the_cations": 0.181, "barriers_ev": {"electrons": 1.769, "holes": 0.116}, "r2scan_gap_at_one_k_point_ev": 1.727, "largest_force_left_ev_angstrom": 0.057, "structure_from_learned_potential": {"lattice_angstrom": [[9.567, 5.524, 0.0], [-9.567, 5.524, 0.0], [0.0, 0.0, 46.659]], "sites_fractional": [["Ga", 0.0061, 0.4999, 0.5991], ["Ga", 0.1748, 0.8392, 0.6004], ["Ga", 0.0004, 0.0006, 0.6014], ["Ga", 0.1691, 0.3321, 0.5999], ["Ga", 0.3335, 0.6647, 0.6031], ["Ga", 0.3419, 0.1768, 0.5999], ["Ga", 0.5064, 0.5043, 0.5997], ["Ga", 0.6697, 0.8343, 0.6029], ["Ga", 0.5004, 0.0072, 0.6048], ["Ga", 0.6733, 0.3391, 0.6016], ["Ga", 0.8371, 0.6704, 0.5977], ["Ga", 0.8299, 0.1673, 0.602], ["N", 0.1715, 0.6687, 0.5869], ["N", 0.3388, 0.0077, 0.5877], ["N", 0.1687, 0.1657, 0.5875], ["N", 0.3364, 0.5004, 0.5874], ["N", 0.5014, 0.8367, 0.5911], ["N", 0.5071, 0.3388, 0.5863], ["N", 0.6705, 0.673, 0.5865], ["N", 0.8334, 0.0016, 0.5884], ["N", 0.6658, 0.1674, 0.588], ["N", 0.8406, 0.5036, 0.5868], ["N", 0.0062, 0.8387, 0.587], ["N", 0.9994, 0.3299, 0.5876], ["Ga", 0.1679, 0.6672, 0.5454], ["Ga", 0.3351, 0.0014, 0.5458], ["Ga", 0.1669, 0.1661, 0.5455], ["Ga", 0.3338, 0.5005, 0.5456], ["Ga", 0.5003, 0.8342, 0.5472], ["Ga", 0.5012, 0.3341, 0.5451], ["Ga", 0.6667, 0.6679, 0.545], ["Ga", 0.8331, 0.0, 0.5462], ["Ga", 0.666, 0.1663, 0.5462], ["Ga", 0.8338, 0.4996, 0.5451], ["Ga", 0.0017, 0.8349, 0.5453], ["Ga", 0.9993, 0.3321, 0.5454], ["N", 0.0, 0.5, 0.532], ["N", 0.1667, 0.8333, 0.532], ["N", 0.0, 0.0, 0.532], ["N", 0.1667, 0.3333, 0.532], ["N", 0.3333, 0.6667, 0.532], ["N", 0.3333, 0.1667, 0.532], ["N", 0.5, 0.5, 0.532], ["N", 0.6667, 0.8333, 0.532], ["N", 0.5, 0.0, 0.532], ["N", 0.6667, 0.3333, 0.532], ["N", 0.8333, 0.6667, 0.532], ["N", 0.8333, 0.1667, 0.532], ["Ga", 0.0, 0.5, 0.49], ["Ga", 0.1667, 0.8333, 0.49], ["Ga", 0.0, 0.0, 0.49], ["Ga", 0.1667, 0.3333, 0.49], ["Ga", 0.3333, 0.6667, 0.49], ["Ga", 0.3333, 0.1667, 0.49], ["Ga", 0.5, 0.5, 0.49], ["Ga", 0.6667, 0.8333, 0.49], ["Ga", 0.5, 0.0, 0.49], ["Ga", 0.6667, 0.3333, 0.49], ["Ga", 0.8333, 0.6667, 0.49], ["Ga", 0.8333, 0.1667, 0.49], ["N", 0.1667, 0.6667, 0.4763], ["N", 0.3333, 1.0, 0.4763], ["N", 0.1667, 0.1667, 0.4763], ["N", 0.3333, 0.5, 0.4763], ["N", 0.5, 0.8333, 0.4763], ["N", 0.5, 0.3333, 0.4763], ["N", 0.6667, 0.6667, 0.4763], ["N", 0.8333, 1.0, 0.4763], ["N", 0.6667, 0.1667, 0.4763], ["N", 0.8333, 0.5, 0.4763], ["N", 0.0, 0.8333, 0.4763], ["N", 1.0, 0.3333, 0.4763], ["Ga", 0.1667, 0.6667, 0.4343], ["Ga", 0.3333, 1.0, 0.4343], ["Ga", 0.1667, 0.1667, 0.4343], ["Ga", 0.3333, 0.5, 0.4343], ["Ga", 0.5, 0.8333, 0.4343], ["Ga", 0.5, 0.3333, 0.4343], ["Ga", 0.6667, 0.6667, 0.4343], ["Ga", 0.8333, 1.0, 0.4343], ["Ga", 0.6667, 0.1667, 0.4343], ["Ga", 0.8333, 0.5, 0.4343], ["Ga", 0.0, 0.8333, 0.4343], ["Ga", 1.0, 0.3333, 0.4343], ["N", 0.0, 0.5, 0.4206], ["N", 0.1667, 0.8333, 0.4206], ["N", 0.0, 0.0, 0.4206], ["N", 0.1667, 0.3333, 0.4206], ["N", 0.3333, 0.6667, 0.4206], ["N", 0.3333, 0.1667, 0.4206], ["N", 0.5, 0.5, 0.4206], ["N", 0.6667, 0.8333, 0.4206], ["N", 0.5, 0.0, 0.4206], ["N", 0.6667, 0.3333, 0.4206], ["N", 0.8333, 0.6667, 0.4206], ["N", 0.8333, 0.1667, 0.4206], ["Ga", 0.0, 0.5, 0.3787], ["Ga", 0.1667, 0.8333, 0.3787], ["Ga", 0.0, 0.0, 0.3787], ["Ga", 0.1667, 0.3333, 0.3787], ["Ga", 0.3333, 0.6667, 0.3787], ["Ga", 0.3333, 0.1667, 0.3787], ["Ga", 0.5, 0.5, 0.3787], ["Ga", 0.6667, 0.8333, 0.3787], ["Ga", 0.5, 0.0, 0.3787], ["Ga", 0.6667, 0.3333, 0.3787], ["Ga", 0.8333, 0.6667, 0.3787], ["Ga", 0.8333, 0.1667, 0.3787], ["N", 0.1667, 0.6667, 0.365], ["N", 0.3333, 1.0, 0.365], ["N", 0.1667, 0.1667, 0.365], ["N", 0.3333, 0.5, 0.365], ["N", 0.5, 0.8333, 0.365], ["N", 0.5, 0.3333, 0.365], ["N", 0.6667, 0.6667, 0.365], ["N", 0.8333, 1.0, 0.365], ["N", 0.6667, 0.1667, 0.365], ["N", 0.8333, 0.5, 0.365], ["N", 0.0, 0.8333, 0.365], ["N", 1.0, 0.3333, 0.365], ["H", 0.3333, 1.0, 0.3431], ["H", 0.1667, 0.1667, 0.3431], ["H", 0.3333, 0.5, 0.3431], ["H", 0.5, 0.8333, 0.3431], ["H", 0.6667, 0.6667, 0.3431], ["H", 0.6667, 0.1667, 0.3431], ["H", 0.8333, 0.5, 0.3431], ["H", 0.0, 0.8333, 0.3431], ["H", 1.0, 0.3333, 0.3431], ["Ga", 0.9912, 0.4989, 0.0035], ["Ga", 0.1608, 0.8283, 0.9991], ["Ga", 0.9919, 0.0012, 0.9994], ["Ga", 0.1554, 0.3291, 0.9987], ["Ga", 0.3295, 0.6661, 0.007], ["Ga", 0.325, 0.161, 0.9954], ["Ga", 0.4986, 0.4979, 0.9995], ["Ga", 0.6612, 0.8324, 0.0013], ["Ga", 0.4904, 0.999, 0.9978], ["Ga", 0.6616, 0.3305, 0.9989], ["Ga", 0.8286, 0.6736, 0.0004], ["Ga", 0.8297, 0.1672, 0.0029], ["N", 0.1617, 0.6643, 0.015], ["N", 0.324, 0.9968, 0.0127], ["N", 0.163, 0.1673, 0.0121], ["N", 0.3273, 0.4958, 0.0119], ["N", 0.494, 0.8349, 0.0139], ["N", 0.4912, 0.3258, 0.0124], ["N", 0.6598, 0.6655, 0.0149], ["N", 0.828, 0.9997, 0.015], ["N", 0.6593, 0.1641, 0.0139], ["N", 0.8254, 0.5025, 0.0139], ["N", 0.9986, 0.8365, 0.0129], ["N", 0.9979, 0.3355, 0.0152], ["Ga", 0.1651, 0.6672, 0.057], ["Ga", 0.3324, 0.0004, 0.0546], ["Ga", 0.1671, 0.1664, 0.0545], ["Ga", 0.333, 0.4976, 0.0558], ["Ga", 0.5014, 0.8361, 0.0563], ["Ga", 0.4983, 0.3309, 0.0545], ["Ga", 0.6662, 0.6663, 0.056], ["Ga", 0.8334, 0.9999, 0.0562], ["Ga", 0.665, 0.1665, 0.0555], ["Ga", 0.8308, 0.5, 0.0558], ["Ga", 0.0002, 0.8341, 0.0552], ["Ga", 0.0004, 0.3333, 0.0565], ["N", 0.0, 0.5, 0.0694], ["N", 0.1667, 0.8333, 0.0694], ["N", 0.0, 0.0, 0.0694], ["N", 0.1667, 0.3333, 0.0694], ["N", 0.3333, 0.6667, 0.0694], ["N", 0.3333, 0.1667, 0.0694], ["N", 0.5, 0.5, 0.0694], ["N", 0.6667, 0.8333, 0.0694], ["N", 0.5, 0.0, 0.0694], ["N", 0.6667, 0.3333, 0.0694], ["N", 0.8333, 0.6667, 0.0694], ["N", 0.8333, 0.1667, 0.0694], ["Ga", 0.0, 0.5, 0.1113], ["Ga", 0.1667, 0.8333, 0.1113], ["Ga", 0.0, 0.0, 0.1113], ["Ga", 0.1667, 0.3333, 0.1113], ["Ga", 0.3333, 0.6667, 0.1113], ["Ga", 0.3333, 0.1667, 0.1113], ["Ga", 0.5, 0.5, 0.1113], ["Ga", 0.6667, 0.8333, 0.1113], ["Ga", 0.5, 0.0, 0.1113], ["Ga", 0.6667, 0.3333, 0.1113], ["Ga", 0.8333, 0.6667, 0.1113], ["Ga", 0.8333, 0.1667, 0.1113], ["N", 0.1667, 0.6667, 0.125], ["N", 0.3333, 1.0, 0.125], ["N", 0.1667, 0.1667, 0.125], ["N", 0.3333, 0.5, 0.125], ["N", 0.5, 0.8333, 0.125], ["N", 0.5, 0.3333, 0.125], ["N", 0.6667, 0.6667, 0.125], ["N", 0.8333, 1.0, 0.125], ["N", 0.6667, 0.1667, 0.125], ["N", 0.8333, 0.5, 0.125], ["N", 0.0, 0.8333, 0.125], ["N", 1.0, 0.3333, 0.125], ["Ga", 0.1667, 0.6667, 0.167], ["Ga", 0.3333, 1.0, 0.167], ["Ga", 0.1667, 0.1667, 0.167], ["Ga", 0.3333, 0.5, 0.167], ["Ga", 0.5, 0.8333, 0.167], ["Ga", 0.5, 0.3333, 0.167], ["Ga", 0.6667, 0.6667, 0.167], ["Ga", 0.8333, 1.0, 0.167], ["Ga", 0.6667, 0.1667, 0.167], ["Ga", 0.8333, 0.5, 0.167], ["Ga", 0.0, 0.8333, 0.167], ["Ga", 1.0, 0.3333, 0.167], ["N", 0.0, 0.5, 0.1807], ["N", 0.1667, 0.8333, 0.1807], ["N", 0.0, 0.0, 0.1807], ["N", 0.1667, 0.3333, 0.1807], ["N", 0.3333, 0.6667, 0.1807], ["N", 0.3333, 0.1667, 0.1807], ["N", 0.5, 0.5, 0.1807], ["N", 0.6667, 0.8333, 0.1807], ["N", 0.5, 0.0, 0.1807], ["N", 0.6667, 0.3333, 0.1807], ["N", 0.8333, 0.6667, 0.1807], ["N", 0.8333, 0.1667, 0.1807], ["Ga", 0.0, 0.5, 0.2227], ["Ga", 0.1667, 0.8333, 0.2227], ["Ga", 0.0, 0.0, 0.2227], ["Ga", 0.1667, 0.3333, 0.2227], ["Ga", 0.3333, 0.6667, 0.2227], ["Ga", 0.3333, 0.1667, 0.2227], ["Ga", 0.5, 0.5, 0.2227], ["Ga", 0.6667, 0.8333, 0.2227], ["Ga", 0.5, 0.0, 0.2227], ["Ga", 0.6667, 0.3333, 0.2227], ["Ga", 0.8333, 0.6667, 0.2227], ["Ga", 0.8333, 0.1667, 0.2227], ["N", 0.1667, 0.6667, 0.2364], ["N", 0.3333, 1.0, 0.2364], ["N", 0.1667, 0.1667, 0.2364], ["N", 0.3333, 0.5, 0.2364], ["N", 0.5, 0.8333, 0.2364], ["N", 0.5, 0.3333, 0.2364], ["N", 0.6667, 0.6667, 0.2364], ["N", 0.8333, 1.0, 0.2364], ["N", 0.6667, 0.1667, 0.2364], ["N", 0.8333, 0.5, 0.2364], ["N", 0.0, 0.8333, 0.2364], ["N", 1.0, 0.3333, 0.2364], ["H", 0.3333, 1.0, 0.2582], ["H", 0.1667, 0.1667, 0.2582], ["H", 0.3333, 0.5, 0.2582], ["H", 0.5, 0.8333, 0.2582], ["H", 0.6667, 0.6667, 0.2582], ["H", 0.6667, 0.1667, 0.2582], ["H", 0.8333, 0.5, 0.2582], ["H", 0.0, 0.8333, 0.2582], ["H", 1.0, 0.3333, 0.2582], ["Ge", 0.3175, 0.4131, 0.7856], ["Hf", 0.179, 0.1473, 0.6661], ["O", 0.7098, 0.6869, 0.9096], ["N", 0.4719, 0.6246, 0.7246], ["O", 0.867, 0.6484, 0.6892], ["O", 0.4091, 0.58, 0.8995], ["O", 0.8105, 0.005, 0.7425], ["O", 0.2864, 0.2852, 0.6971], ["O", 0.8596, 0.3114, 0.9159], ["O", 0.1325, 0.8254, 0.7386], ["N", 0.2883, 0.1304, 0.9541], ["Hf", 0.6805, 0.154, 0.9371], ["O", 0.5867, 0.4141, 0.9049], ["Hf", 0.7965, 0.8691, 0.934], ["N", 0.6782, 0.3472, 0.6412], ["O", 0.6787, 0.3445, 0.9588], ["Hf", 0.5571, 0.5598, 0.8821], ["O", 0.7945, 0.1476, 0.642], ["O", 0.8128, 0.8559, 0.6943], ["O", 0.2246, 0.1192, 0.8883], ["O", 0.5748, 0.3944, 0.7449], ["O", 0.1132, 0.3038, 0.9582], ["Ge", 0.89, 0.9149, 0.7293], ["O", 0.8592, 0.7754, 0.751], ["O", 0.7406, 0.9293, 0.8575], ["Hf", 0.61, 0.4587, 0.8208], ["O", 0.5135, 0.1444, 0.9101], ["Ge", 0.992, 0.3599, 0.9421], ["Hf", 0.0914, 0.679, 0.7696], ["N", 0.7271, 0.0089, 0.9153], ["Hf", 0.5222, 0.228, 0.7674], ["Hf", 0.6778, 0.215, 0.6729], ["Hf", 0.4533, 0.4302, 0.7205], ["O", 0.09, 0.6445, 0.6941], ["O", 0.0502, 0.5446, 0.8612], ["Hf", 0.1133, 0.2902, 0.7196], ["O", 0.5982, 0.6104, 0.8424], ["O", 0.9665, 0.0161, 0.9603], ["Ge", 0.7216, 0.2067, 0.8229], ["Hf", 0.6812, 0.5169, 0.9417], ["N", 0.6694, 0.1755, 0.7493], ["N", 0.4921, 0.0177, 0.9581], ["O", 0.0025, 0.9507, 0.913], ["O", 0.3937, 0.5943, 0.7858], ["O", 0.9848, 0.4993, 0.9634], ["O", 0.142, 0.5928, 0.8014], ["Ge", 0.7214, 0.0475, 0.8792], ["O", 0.3448, 0.1014, 0.7484], ["O", 0.1591, 0.324, 0.6399], ["N", 0.2247, 0.0057, 0.6862], ["O", 0.1873, 0.3374, 0.811], ["Hf", 0.0837, 0.446, 0.828], ["N", 0.909, 0.911, 0.8104], ["Ge", 0.3242, 0.9382, 0.6659], ["O", 0.998, 0.0211, 0.6414], ["Hf", 0.9293, 0.6078, 0.8721], ["Hf", 0.2018, 0.2358, 0.8548], ["O", 0.4841, 0.0321, 0.6447], ["O", 0.0309, 0.5025, 0.6403], ["O", 0.0079, 0.1541, 0.6868], ["Hf", 0.8294, 0.0174, 0.6662], ["O", 0.6998, 0.8302, 0.6435], ["O", 0.6934, 0.0461, 0.695], ["O", 0.5498, 0.516, 0.6382], ["Ge", 0.2288, 0.478, 0.8969], ["O", 0.2457, 0.9062, 0.9104], ["O", 0.8548, 0.6822, 0.6374], ["N", 0.5987, 0.2584, 0.8105], ["O", 0.5087, 0.869, 0.7458], ["N", 0.1855, 0.4671, 0.6943], ["N", 0.8296, 0.362, 0.7003], ["N", 0.1851, 0.8321, 0.6404], ["O", 0.1683, 0.7866, 0.9605], ["O", 0.1923, 0.0824, 0.8306], ["O", 0.7311, 0.4617, 0.8586], ["O", 0.3176, 0.6251, 0.6419], ["Ge", 0.8397, 0.3275, 0.7397], ["O", 0.9769, 0.2933, 0.7453], ["Ge", 0.3665, 0.0365, 0.9364], ["O", 0.0712, 0.0428, 0.7297], ["O", 0.6623, 0.8372, 0.963], ["Ge", 0.8529, 0.0199, 0.8281], ["Ge", 0.1747, 0.4758, 0.6565], ["O", 0.5201, 0.495, 0.9611], ["Hf", 0.307, 0.6717, 0.7108], ["N", 0.6733, 0.1612, 0.8614], ["Ge", 0.6627, 0.02, 0.7342], ["Ge", 0.7977, 0.7664, 0.7868], ["Hf", 0.1325, 0.1448, 0.9332], ["Ge", 0.0645, 0.9079, 0.8249], ["O", 0.8434, 0.2093, 0.9645], ["N", 0.1441, 0.5248, 0.924], ["O", 0.2202, 0.442, 0.8595], ["Hf", 0.0182, 0.6689, 0.6571], ["O", 0.9563, 0.6358, 0.9142], ["O", 0.3725, 0.8513, 0.6903], ["O", 0.7505, 0.0721, 0.8085], ["N", 0.0344, 0.8195, 0.8604], ["O", 0.165, 0.2953, 0.9028], ["O", 0.6532, 0.7862, 0.7812], ["Hf", 0.7166, 0.6739, 0.6666], ["Ge", 0.0871, 0.6446, 0.9376], ["Ge", 0.1246, 0.9344, 0.8902], ["O", 0.0886, 0.8131, 0.7987], ["O", 0.3549, 0.2277, 0.6399], ["Ge", 0.2071, 0.9912, 0.7255], ["O", 0.4407, 0.3396, 0.8573], ["N", 0.9106, 0.5164, 0.7492], ["Hf", 0.565, 0.2705, 0.8753], ["O", 0.5828, 0.4916, 0.6864], ["O", 0.4432, 0.3648, 0.7938], ["O", 0.5153, 0.2319, 0.6857], ["O", 0.993, 0.1582, 0.8476], ["O", 0.7645, 0.6027, 0.7979], ["Ge", 0.9171, 0.547, 0.711], ["O", 0.2328, 0.6526, 0.7478], ["Ge", 0.5309, 0.3533, 0.6571], ["O", 0.8229, 0.6962, 0.961], ["O", 0.8887, 0.3475, 0.8175], ["O", 0.2729, 0.3528, 0.7497], ["Ge", 0.506, 0.7106, 0.7591]]}, "structure_after_r2scan": {"lattice_angstrom": [[9.567, 5.524, 0.0], [-9.567, 5.524, 0.0], [0.0, 0.0, 46.659]], "sites_fractional": [["Ga", 0.0074, 0.4998, 0.5994], ["Ga", 0.1758, 0.839, 0.6009], ["Ga", 0.0026, 0.0014, 0.6016], ["Ga", 0.1707, 0.3323, 0.6001], ["Ga", 0.3348, 0.6648, 0.6033], ["Ga", 0.3436, 0.177, 0.6], ["Ga", 0.5075, 0.5042, 0.6003], ["Ga", 0.6716, 0.8345, 0.6034], ["Ga", 0.5015, 0.0069, 0.6048], ["Ga", 0.6751, 0.3388, 0.6017], ["Ga", 0.838, 0.6702, 0.5981], ["Ga", 0.8312, 0.1673, 0.6023], ["N", 0.1727, 0.6687, 0.587], ["N", 0.3397, 0.0075, 0.5877], ["N", 0.1707, 0.1667, 0.5875], ["N", 0.3379, 0.5008, 0.5876], ["N", 0.5029, 0.8366, 0.5911], ["N", 0.5088, 0.3392, 0.5863], ["N", 0.6719, 0.6729, 0.5867], ["N", 0.8351, 0.002, 0.5885], ["N", 0.6671, 0.167, 0.5879], ["N", 0.8423, 0.504, 0.5868], ["N", 0.007, 0.8386, 0.5872], ["N", 0.0009, 0.3302, 0.5877], ["Ga", 0.1679, 0.6671, 0.5456], ["Ga", 0.3348, 0.0012, 0.546], ["Ga", 0.1671, 0.1663, 0.5457], ["Ga", 0.3341, 0.5006, 0.5459], ["Ga", 0.5004, 0.8342, 0.5474], ["Ga", 0.5014, 0.3342, 0.5453], ["Ga", 0.6669, 0.6679, 0.5453], ["Ga", 0.8332, 0.0001, 0.5464], ["Ga", 0.666, 0.1661, 0.5463], ["Ga", 0.8341, 0.4998, 0.5453], ["Ga", 0.0017, 0.8348, 0.5456], ["Ga", 0.9994, 0.3322, 0.5456], ["N", 0.0, 0.5, 0.532], ["N", 0.1667, 0.8333, 0.532], ["N", 0.0, 0.0, 0.532], ["N", 0.1667, 0.3333, 0.532], ["N", 0.3333, 0.6667, 0.532], ["N", 0.3333, 0.1667, 0.532], ["N", 0.5, 0.5, 0.532], ["N", 0.6667, 0.8333, 0.532], ["N", 0.5, 0.0, 0.532], ["N", 0.6667, 0.3333, 0.532], ["N", 0.8333, 0.6667, 0.532], ["N", 0.8333, 0.1667, 0.532], ["Ga", 0.0, 0.5, 0.49], ["Ga", 0.1667, 0.8333, 0.49], ["Ga", 0.0, 0.0, 0.49], ["Ga", 0.1667, 0.3333, 0.49], ["Ga", 0.3333, 0.6667, 0.49], ["Ga", 0.3333, 0.1667, 0.49], ["Ga", 0.5, 0.5, 0.49], ["Ga", 0.6667, 0.8333, 0.49], ["Ga", 0.5, 0.0, 0.49], ["Ga", 0.6667, 0.3333, 0.49], ["Ga", 0.8333, 0.6667, 0.49], ["Ga", 0.8333, 0.1667, 0.49], ["N", 0.1667, 0.6667, 0.4763], ["N", 0.3333, 1.0, 0.4763], ["N", 0.1667, 0.1667, 0.4763], ["N", 0.3333, 0.5, 0.4763], ["N", 0.5, 0.8333, 0.4763], ["N", 0.5, 0.3333, 0.4763], ["N", 0.6667, 0.6667, 0.4763], ["N", 0.8333, 1.0, 0.4763], ["N", 0.6667, 0.1667, 0.4763], ["N", 0.8333, 0.5, 0.4763], ["N", 0.0, 0.8333, 0.4763], ["N", 1.0, 0.3333, 0.4763], ["Ga", 0.1667, 0.6667, 0.4343], ["Ga", 0.3333, 1.0, 0.4343], ["Ga", 0.1667, 0.1667, 0.4343], ["Ga", 0.3333, 0.5, 0.4343], ["Ga", 0.5, 0.8333, 0.4343], ["Ga", 0.5, 0.3333, 0.4343], ["Ga", 0.6667, 0.6667, 0.4343], ["Ga", 0.8333, 1.0, 0.4343], ["Ga", 0.6667, 0.1667, 0.4343], ["Ga", 0.8333, 0.5, 0.4343], ["Ga", 0.0, 0.8333, 0.4343], ["Ga", 1.0, 0.3333, 0.4343], ["N", 0.0, 0.5, 0.4206], ["N", 0.1667, 0.8333, 0.4206], ["N", 0.0, 0.0, 0.4206], ["N", 0.1667, 0.3333, 0.4206], ["N", 0.3333, 0.6667, 0.4206], ["N", 0.3333, 0.1667, 0.4206], ["N", 0.5, 0.5, 0.4206], ["N", 0.6667, 0.8333, 0.4206], ["N", 0.5, 0.0, 0.4206], ["N", 0.6667, 0.3333, 0.4206], ["N", 0.8333, 0.6667, 0.4206], ["N", 0.8333, 0.1667, 0.4206], ["Ga", 0.0, 0.5, 0.3787], ["Ga", 0.1667, 0.8333, 0.3787], ["Ga", 0.0, 0.0, 0.3787], ["Ga", 0.1667, 0.3333, 0.3787], ["Ga", 0.3333, 0.6667, 0.3787], ["Ga", 0.3333, 0.1667, 0.3787], ["Ga", 0.5, 0.5, 0.3787], ["Ga", 0.6667, 0.8333, 0.3787], ["Ga", 0.5, 0.0, 0.3787], ["Ga", 0.6667, 0.3333, 0.3787], ["Ga", 0.8333, 0.6667, 0.3787], ["Ga", 0.8333, 0.1667, 0.3787], ["N", 0.1667, 0.6667, 0.365], ["N", 0.3333, 1.0, 0.365], ["N", 0.1667, 0.1667, 0.365], ["N", 0.3333, 0.5, 0.365], ["N", 0.5, 0.8333, 0.365], ["N", 0.5, 0.3333, 0.365], ["N", 0.6667, 0.6667, 0.365], ["N", 0.8333, 1.0, 0.365], ["N", 0.6667, 0.1667, 0.365], ["N", 0.8333, 0.5, 0.365], ["N", 0.0, 0.8333, 0.365], ["N", 1.0, 0.3333, 0.365], ["H", 0.3333, 1.0, 0.3431], ["H", 0.1667, 0.1667, 0.3431], ["H", 0.3333, 0.5, 0.3431], ["H", 0.5, 0.8333, 0.3431], ["H", 0.6667, 0.6667, 0.3431], ["H", 0.6667, 0.1667, 0.3431], ["H", 0.8333, 0.5, 0.3431], ["H", 0.0, 0.8333, 0.3431], ["H", 1.0, 0.3333, 0.3431], ["Ga", 0.9921, 0.4971, 0.0034], ["Ga", 0.1618, 0.8265, 0.9989], ["Ga", 0.9928, 0.9996, 0.9991], ["Ga", 0.1565, 0.3271, 0.9986], ["Ga", 0.3302, 0.6649, 0.0063], ["Ga", 0.3263, 0.1588, 0.9953], ["Ga", 0.5007, 0.4966, 0.9992], ["Ga", 0.6628, 0.8304, 0.001], ["Ga", 0.4926, 0.9981, 0.9977], ["Ga", 0.6629, 0.3287, 0.9989], ["Ga", 0.8298, 0.6708, 0.0002], ["Ga", 0.8304, 0.1654, 0.0027], ["N", 0.1624, 0.6625, 0.0151], ["N", 0.3255, 0.9949, 0.0127], ["N", 0.1641, 0.1655, 0.0121], ["N", 0.3288, 0.4948, 0.0117], ["N", 0.4956, 0.8332, 0.0138], ["N", 0.4926, 0.3244, 0.0124], ["N", 0.6614, 0.6639, 0.0149], ["N", 0.8292, 0.9984, 0.0149], ["N", 0.6608, 0.163, 0.014], ["N", 0.8267, 0.5004, 0.0141], ["N", 0.9999, 0.8352, 0.0129], ["N", 0.9987, 0.3336, 0.0152], ["Ga", 0.1653, 0.667, 0.0569], ["Ga", 0.3326, 0.0003, 0.0545], ["Ga", 0.1672, 0.1661, 0.0544], ["Ga", 0.333, 0.4974, 0.0555], ["Ga", 0.5014, 0.8358, 0.056], ["Ga", 0.4985, 0.3308, 0.0544], ["Ga", 0.6662, 0.6661, 0.0558], ["Ga", 0.8335, 0.9998, 0.056], ["Ga", 0.6653, 0.1665, 0.0554], ["Ga", 0.8309, 0.4998, 0.0557], ["Ga", 0.0002, 0.834, 0.055], ["Ga", 0.0004, 0.3331, 0.0564], ["N", 0.0, 0.5, 0.0694], ["N", 0.1667, 0.8333, 0.0694], ["N", 0.0, 0.0, 0.0694], ["N", 0.1667, 0.3333, 0.0694], ["N", 0.3333, 0.6667, 0.0694], ["N", 0.3333, 0.1667, 0.0694], ["N", 0.5, 0.5, 0.0694], ["N", 0.6667, 0.8333, 0.0694], ["N", 0.5, 0.0, 0.0694], ["N", 0.6667, 0.3333, 0.0694], ["N", 0.8333, 0.6667, 0.0694], ["N", 0.8333, 0.1667, 0.0694], ["Ga", 0.0, 0.5, 0.1113], ["Ga", 0.1667, 0.8333, 0.1113], ["Ga", 0.0, 0.0, 0.1113], ["Ga", 0.1667, 0.3333, 0.1113], ["Ga", 0.3333, 0.6667, 0.1113], ["Ga", 0.3333, 0.1667, 0.1113], ["Ga", 0.5, 0.5, 0.1113], ["Ga", 0.6667, 0.8333, 0.1113], ["Ga", 0.5, 0.0, 0.1113], ["Ga", 0.6667, 0.3333, 0.1113], ["Ga", 0.8333, 0.6667, 0.1113], ["Ga", 0.8333, 0.1667, 0.1113], ["N", 0.1667, 0.6667, 0.125], ["N", 0.3333, 1.0, 0.125], ["N", 0.1667, 0.1667, 0.125], ["N", 0.3333, 0.5, 0.125], ["N", 0.5, 0.8333, 0.125], ["N", 0.5, 0.3333, 0.125], ["N", 0.6667, 0.6667, 0.125], ["N", 0.8333, 1.0, 0.125], ["N", 0.6667, 0.1667, 0.125], ["N", 0.8333, 0.5, 0.125], ["N", 0.0, 0.8333, 0.125], ["N", 1.0, 0.3333, 0.125], ["Ga", 0.1667, 0.6667, 0.167], ["Ga", 0.3333, 1.0, 0.167], ["Ga", 0.1667, 0.1667, 0.167], ["Ga", 0.3333, 0.5, 0.167], ["Ga", 0.5, 0.8333, 0.167], ["Ga", 0.5, 0.3333, 0.167], ["Ga", 0.6667, 0.6667, 0.167], ["Ga", 0.8333, 1.0, 0.167], ["Ga", 0.6667, 0.1667, 0.167], ["Ga", 0.8333, 0.5, 0.167], ["Ga", 0.0, 0.8333, 0.167], ["Ga", 1.0, 0.3333, 0.167], ["N", 0.0, 0.5, 0.1807], ["N", 0.1667, 0.8333, 0.1807], ["N", 0.0, 0.0, 0.1807], ["N", 0.1667, 0.3333, 0.1807], ["N", 0.3333, 0.6667, 0.1807], ["N", 0.3333, 0.1667, 0.1807], ["N", 0.5, 0.5, 0.1807], ["N", 0.6667, 0.8333, 0.1807], ["N", 0.5, 0.0, 0.1807], ["N", 0.6667, 0.3333, 0.1807], ["N", 0.8333, 0.6667, 0.1807], ["N", 0.8333, 0.1667, 0.1807], ["Ga", 0.0, 0.5, 0.2227], ["Ga", 0.1667, 0.8333, 0.2227], ["Ga", 0.0, 0.0, 0.2227], ["Ga", 0.1667, 0.3333, 0.2227], ["Ga", 0.3333, 0.6667, 0.2227], ["Ga", 0.3333, 0.1667, 0.2227], ["Ga", 0.5, 0.5, 0.2227], ["Ga", 0.6667, 0.8333, 0.2227], ["Ga", 0.5, 0.0, 0.2227], ["Ga", 0.6667, 0.3333, 0.2227], ["Ga", 0.8333, 0.6667, 0.2227], ["Ga", 0.8333, 0.1667, 0.2227], ["N", 0.1667, 0.6667, 0.2364], ["N", 0.3333, 1.0, 0.2364], ["N", 0.1667, 0.1667, 0.2364], ["N", 0.3333, 0.5, 0.2364], ["N", 0.5, 0.8333, 0.2364], ["N", 0.5, 0.3333, 0.2364], ["N", 0.6667, 0.6667, 0.2364], ["N", 0.8333, 1.0, 0.2364], ["N", 0.6667, 0.1667, 0.2364], ["N", 0.8333, 0.5, 0.2364], ["N", 0.0, 0.8333, 0.2364], ["N", 1.0, 0.3333, 0.2364], ["H", 0.3333, 1.0, 0.2582], ["H", 0.1667, 0.1667, 0.2582], ["H", 0.3333, 0.5, 0.2582], ["H", 0.5, 0.8333, 0.2582], ["H", 0.6667, 0.6667, 0.2582], ["H", 0.6667, 0.1667, 0.2582], ["H", 0.8333, 0.5, 0.2582], ["H", 0.0, 0.8333, 0.2582], ["H", 1.0, 0.3333, 0.2582], ["Ge", 0.3257, 0.4125, 0.7856], ["Hf", 0.1844, 0.1483, 0.6665], ["O", 0.7116, 0.681, 0.9099], ["N", 0.4786, 0.6234, 0.7243], ["O", 0.8717, 0.6523, 0.6899], ["O", 0.4129, 0.5704, 0.901], ["O", 0.8209, 0.0083, 0.7432], ["O", 0.2928, 0.2889, 0.6966], ["O", 0.8643, 0.3095, 0.9159], ["O", 0.1396, 0.8268, 0.7388], ["N", 0.2907, 0.1254, 0.9542], ["Hf", 0.685, 0.148, 0.9357], ["O", 0.5984, 0.41, 0.9044], ["Hf", 0.7995, 0.8641, 0.9332], ["N", 0.6828, 0.3477, 0.6411], ["O", 0.6823, 0.3421, 0.9592], ["Hf", 0.5589, 0.5514, 0.8822], ["O", 0.7989, 0.1491, 0.6421], ["O", 0.8187, 0.8593, 0.6944], ["O", 0.2268, 0.115, 0.8892], ["O", 0.5817, 0.3951, 0.7454], ["O", 0.115, 0.2991, 0.9586], ["Ge", 0.8981, 0.9175, 0.7292], ["O", 0.8672, 0.776, 0.7504], ["O", 0.7472, 0.9226, 0.857], ["Hf", 0.6204, 0.4602, 0.8206], ["O", 0.5172, 0.1404, 0.9097], ["Ge", 0.9956, 0.3563, 0.9421], ["Hf", 0.1021, 0.6804, 0.7697], ["N", 0.7308, 0.003, 0.9148], ["Hf", 0.5285, 0.228, 0.7678], ["Hf", 0.6848, 0.2179, 0.6734], ["Hf", 0.4605, 0.4294, 0.7206], ["O", 0.0942, 0.6468, 0.6941], ["O", 0.0586, 0.5432, 0.8618], ["Hf", 0.1196, 0.2906, 0.7199], ["O", 0.6037, 0.6059, 0.8429], ["O", 0.9692, 0.0117, 0.9601], ["Ge", 0.7265, 0.2016, 0.8229], ["Hf", 0.6863, 0.5123, 0.9415], ["N", 0.6782, 0.1779, 0.7505], ["N", 0.4976, 0.0156, 0.9581], ["O", 0.0054, 0.9435, 0.9132], ["O", 0.4013, 0.5935, 0.7857], ["O", 0.9885, 0.4954, 0.9635], ["O", 0.1466, 0.5885, 0.8013], ["Ge", 0.723, 0.0373, 0.8784], ["O", 0.3523, 0.1026, 0.7485], ["O", 0.1625, 0.3248, 0.64], ["N", 0.2319, 0.0084, 0.6865], ["O", 0.1963, 0.3376, 0.8114], ["Hf", 0.0914, 0.4444, 0.8282], ["N", 0.9178, 0.9092, 0.8103], ["Ge", 0.3272, 0.9378, 0.6659], ["O", 0.003, 0.0239, 0.6413], ["Hf", 0.9348, 0.6034, 0.8718], ["Hf", 0.2078, 0.2334, 0.8551], ["O", 0.4858, 0.0311, 0.6443], ["O", 0.0322, 0.5015, 0.6404], ["O", 0.0135, 0.155, 0.6872], ["Hf", 0.8354, 0.0196, 0.6663], ["O", 0.7047, 0.8315, 0.6436], ["O", 0.7024, 0.0513, 0.6957], ["O", 0.551, 0.5154, 0.6386], ["Ge", 0.2325, 0.4744, 0.8973], ["O", 0.2508, 0.9024, 0.9109], ["O", 0.8556, 0.6802, 0.6378], ["N", 0.6036, 0.2548, 0.8113], ["O", 0.5196, 0.8712, 0.7461], ["N", 0.1883, 0.4674, 0.6945], ["N", 0.8335, 0.3658, 0.7009], ["N", 0.1848, 0.8316, 0.6408], ["O", 0.1729, 0.782, 0.9609], ["O", 0.2018, 0.0806, 0.8312], ["O", 0.738, 0.4564, 0.8579], ["O", 0.3182, 0.6263, 0.6421], ["Ge", 0.8472, 0.3305, 0.7401], ["O", 0.9841, 0.2955, 0.7453], ["Ge", 0.3727, 0.035, 0.9362], ["O", 0.0794, 0.0454, 0.7299], ["O", 0.6685, 0.8312, 0.9629], ["Ge", 0.86, 0.0172, 0.8276], ["Ge", 0.1765, 0.4755, 0.6568], ["O", 0.5264, 0.4931, 0.961], ["Hf", 0.3124, 0.672, 0.7104], ["N", 0.6766, 0.1534, 0.8615], ["Ge", 0.6731, 0.0236, 0.735], ["Ge", 0.8069, 0.7666, 0.7862], ["Hf", 0.1352, 0.1394, 0.9328], ["Ge", 0.073, 0.9067, 0.825], ["O", 0.8437, 0.2036, 0.9643], ["N", 0.1489, 0.5215, 0.9246], ["O", 0.2278, 0.4403, 0.8599], ["Hf", 0.0187, 0.667, 0.6574], ["O", 0.9625, 0.6337, 0.9138], ["O", 0.3785, 0.852, 0.69], ["O", 0.7564, 0.0682, 0.8081], ["N", 0.0422, 0.816, 0.8604], ["O", 0.1641, 0.2906, 0.9031], ["O", 0.6602, 0.7829, 0.7812], ["Hf", 0.7203, 0.6746, 0.6673], ["Ge", 0.091, 0.6409, 0.9376], ["Ge", 0.129, 0.9293, 0.8904], ["O", 0.0999, 0.8132, 0.799], ["O", 0.3583, 0.2267, 0.6398], ["Ge", 0.2145, 0.9925, 0.7256], ["O", 0.4445, 0.3372, 0.858], ["N", 0.9205, 0.5191, 0.7497], ["Hf", 0.5696, 0.2657, 0.8743], ["O", 0.5901, 0.4906, 0.6866], ["O", 0.4512, 0.3641, 0.7943], ["O", 0.5207, 0.2319, 0.6858], ["O", 0.9996, 0.1532, 0.8478], ["O", 0.7755, 0.6041, 0.7981], ["Ge", 0.9222, 0.551, 0.7117], ["O", 0.2458, 0.6577, 0.7479], ["Ge", 0.5357, 0.3533, 0.6572], ["O", 0.8301, 0.6887, 0.9611], ["O", 0.8953, 0.3421, 0.8189], ["O", 0.2799, 0.3509, 0.7499], ["Ge", 0.5132, 0.7107, 0.7587]]}, "definitions": "The barrier for holes is the channel's valence edge less the insulator's, and that for electrons is the insulator's conduction edge less the channel's. By our own rule, the glass's valence edge passes over one filled level for every 20 anions, which in oxides usually puts it 0.2 to 0.7 eV under the highest, and with nitrogen can put it further. Its conduction edge passes over up to as many empty levels that are spread over fewer than ten atoms.", "run_times": ["r²SCAN and HSE06 on the channel's crystal (4 atoms): 11 s on 16 vCPUs (Intel Xeon).", "melt, quench and vibrations of the glass with PET-MAD, 6 runs (107 atoms): 1,203 to 3,453 s each on 4 vCPUs (AMD EPYC, Intel Xeon).", "r²SCAN relaxation of the glass in the DFT code, 6 runs (107 atoms): 319 to 1,498 s each on 16 vCPUs (Intel Xeon).", "levels of the glass in the DFT code, once with HSE06 and twice with dielectric-dependent PBE0, 6 runs (107 atoms): 570 to 1,308 s each on 16 vCPUs (Intel Xeon).", "melt and quench of the insulator on the channel with PET-MAD, 10 runs (289 atoms): 1,263 to 2,540 s each on 16 vCPUs (AMD EPYC).", "r²SCAN relaxation of the stack in the DFT code, 10 runs (379 atoms): 479 to 1,422 s each on 16 vCPUs (Intel Xeon)."]}